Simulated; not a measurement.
{"series": "As in place of Si at the grain boundaries of WSi2 (C11b)", "what_changes": "the boundary", "about": "These values are gathered from the members' own records, and the series may have further members that aren't given here. A pair of members is compared in the methods that have both. The methods disagree on it if two put it in opposite orders, each by more than any stated margin, and it's otherwise too close to tell if one is within that margin. Signs are counted likewise. A percentage is null where the mean size is within the margin. Agreement between methods doesn't show that they're right.", "quantities": [{"quantity": "segregation energy, in eV: the guest's lowest form at the boundary less its lowest in the bulk, so negative where it's bound", "methods_and_checks": [{"for": ["(103)[010] symmetric tilt boundary", "(211) twin boundary", "(114)[1-10] symmetric tilt boundary"], "about": "r²SCAN relaxations, from a learned potential's search, with the other methods as single points on those structures, scaled to their own lattices. They're at 0 K, with one guest in a small periodic cell. A guest is kept to its named sort of site, in the bulk too, though it may prefer another. In our tests on 6 cases in conducting compounds, twice the area moved the lowest segregation energy by 0.03 eV on average (3% of the mean size, and at most 0.05 eV), and the change in the work of separation by 0.02 eV on average (2% of the mean size, and at most 0.03 eV). Harder searches on other potentials found a form over 0.05 eV lower, in the bulk or at the boundary, in 1 of 20 random cases, and on the faces in 1 of 20. The wider cells were of NiAl, RuAl and TiN, the searches were in those, ZrN and TaN, and neither had a silicide or an antisite. The perfect crystal's energy, from which a segregation energy counts, is corrected to a cell of 432 sites, by a method's own change there, or else by that of r²SCAN (or RPBE, for RPBE+D4). In MoSi2 and WSi2 a defect's energy can converge slowly with the cell's size. So a weak binding's sign may differ at a lower coverage. Too few measurements could be compared to pass or fail our segregation energies in conducting compounds. Against the only one, a loosely measured free energy in NiAl, r²SCAN bound the guest too strongly, by 438% of the measured size."}, {"for": ["(112)[1-10] symmetric tilt boundary"], "about": "r²SCAN relaxations, from a learned potential's search, with the other methods as single points on those structures, scaled to their own lattices. They're at 0 K, with one guest in a small periodic cell. A guest is kept to its named sort of site, in the bulk too, though it may prefer another. In our tests on 6 cases in conducting compounds, twice the area moved the lowest segregation energy by 0.03 eV on average (3% of the mean size, and at most 0.05 eV), and the change in the work of separation by 0.02 eV on average (2% of the mean size, and at most 0.03 eV). Harder searches on other potentials found a form over 0.05 eV lower, in the bulk or at the boundary, in 1 of 20 random cases, and on the faces in 1 of 20. The wider cells were of NiAl, RuAl and TiN, the searches were in those, ZrN and TaN, and neither had a silicide or an antisite. In MoSi2 and WSi2 a defect's energy can converge slowly with the cell's size. So a weak binding's sign may differ at a lower coverage. For Si sites at this twin the two cells' errors mostly cancel, so the perfect crystal's usual cell is kept. Too few measurements could be compared to pass or fail our segregation energies in conducting compounds. Against the only one, a loosely measured free energy in NiAl, r²SCAN bound the guest too strongly, by 438% of the measured size."}], "members": [{"member": "(103)[010] symmetric tilt boundary", "r²SCAN": -0.26, "PBEsol": -0.29, "RPBE": -0.33}, {"member": "(211) twin boundary", "r²SCAN": -0.6, "PBEsol": -0.63, "RPBE": -0.69}, {"member": "(112)[1-10] symmetric tilt boundary", "r²SCAN": -0.8, "PBEsol": -0.75, "RPBE": -0.75}, {"member": "(114)[1-10] symmetric tilt boundary", "r²SCAN": -0.63, "PBEsol": -0.58, "RPBE": -0.59}], "agreement": {"margin": 0.05, "all methods": {"on_each_member's_sign": {"agree": 4, "disagree": 0}, "on_each_pair's_order": {"agree": 5, "disagree": 0, "too_close_to_tell": 1}}, "PBEsol against r²SCAN": {"on_each_member's_sign": {"agree": 4, "disagree": 0}, "on_each_pair's_order": {"agree": 5, "disagree": 0, "too_close_to_tell": 1}, "mean_difference": 0.01, "mean_absolute_difference_as_percent_of_the_mean_size": 7.0, "mean_absolute_difference_in_changes_between_members_as_percent_of_their_mean_size": 19.4}, "RPBE against r²SCAN": {"on_each_member's_sign": {"agree": 4, "disagree": 0}, "on_each_pair's_order": {"agree": 5, "disagree": 0, "too_close_to_tell": 1}, "mean_difference": -0.0175, "mean_absolute_difference_as_percent_of_the_mean_size": 10.9, "mean_absolute_difference_in_changes_between_members_as_percent_of_their_mean_size": 32.1}}}, {"quantity": "change in the ideal work of separation, in eV for each guest, when the boundary is parted into two free faces, with the guest in its lowest form on or just under either face", "methods_and_checks": ["r²SCAN relaxations, from a learned potential's search, with the other methods as single points on those structures, scaled to their own lattices. They're at 0 K, with one guest in a small periodic cell. A guest is kept to its named sort of site, in the bulk too, though it may prefer another. In our tests on 6 cases in conducting compounds, twice the area moved the lowest segregation energy by 0.03 eV on average (3% of the mean size, and at most 0.05 eV), and the change in the work of separation by 0.02 eV on average (2% of the mean size, and at most 0.03 eV). Harder searches on other potentials found a form over 0.05 eV lower, in the bulk or at the boundary, in 1 of 20 random cases, and on the faces in 1 of 20. The wider cells were of NiAl, RuAl and TiN, the searches were in those, ZrN and TaN, and neither had a silicide or an antisite. Too few measurements could be compared to pass or fail our changes to cohesion in conducting compounds. r²SCAN had the right sign for 0 of 2 guests that mechanical tests find to strengthen NiAl's boundaries, or for 2 of 2 with the guest left where the cut finds it. No other compound was checked."], "members": [{"member": "(103)[010] symmetric tilt boundary", "r²SCAN": -1.47, "PBEsol": -1.02, "RPBE": -1.3}, {"member": "(211) twin boundary", "r²SCAN": -1.44, "PBEsol": -1.24, "RPBE": -1.25}, {"member": "(112)[1-10] symmetric tilt boundary", "r²SCAN": -1.24, "PBEsol": -1.09, "RPBE": -1.15}, {"member": "(114)[1-10] symmetric tilt boundary", "r²SCAN": -1.38, "PBEsol": -1.31, "RPBE": -1.36}], "agreement": {"margin": 0.05, "all methods": {"on_each_member's_sign": {"agree": 4, "disagree": 0}, "on_each_pair's_order": {"agree": 2, "disagree": 3, "too_close_to_tell": 1}}, "PBEsol against r²SCAN": {"on_each_member's_sign": {"agree": 4, "disagree": 0}, "on_each_pair's_order": {"agree": 2, "disagree": 3, "too_close_to_tell": 1}, "mean_difference": 0.217, "mean_absolute_difference_as_percent_of_the_mean_size": 15.7, "mean_absolute_difference_in_changes_between_members_as_percent_of_their_mean_size": 158.7}, "RPBE against r²SCAN": {"on_each_member's_sign": {"agree": 4, "disagree": 0}, "on_each_pair's_order": {"agree": 3, "disagree": 2, "too_close_to_tell": 1}, "mean_difference": 0.117, "mean_absolute_difference_as_percent_of_the_mean_size": 8.5, "mean_absolute_difference_in_changes_between_members_as_percent_of_their_mean_size": 78.7}}}]}